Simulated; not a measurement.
{"step": "Ti(C6H6)2* → Ti(cyclo[CCHCHCHCHCH])(C6H6)* + H*", "covered_by": "Si*, 28 in the cell, or 15.4 a nm²", "abbreviations": {"C6H6": "benzene, C6H6"}, "face": "C54-TiSi₂(111)", "about": "Part of a network of reactions for the thermal atomic layer deposition of TiSi2 on itself. The slab was cut from the crystal at rev-vdW-DF2's lattice (a = 4.805, b = 8.267, c = 8.541 Å), and is 6.9 Å thick, with its lowest 42% of atoms held and Si outermost. In rev-vdW-DF2 it had the lowest surface energy of 26 endings of 9 low-index faces that aren't polar, each in its smallest cell, at chemical potentials midway between those of the film's equilibria with its two neighbouring solids. In rev-vdW-DF2's tests of this slab with Cl, CO and an adatom, a finer k-mesh than the energies' moved an energy of adsorption by up to 0.01 eV (1.1%), a wider cell (where the site was the same) by 0.006 eV (0.5%), and more held layers by 0.04 eV (3.5%), where the percentages are of those energies' mean size. The film is taken to be this form of the crystal, though it may grow in another, or be amorphous.", "method": "Plane-wave PAW DFT in our DFT code. rev-vdW-DF2 made the structures and vibrations, from starts that learned potentials proposed, and r²SCAN+rVV10, optB88-vdW and RPBE are single points on those structures. optB88-vdW is close kin to rev-vdW-DF2, so their agreement shows little. RPBE has no dispersion, so it binds large fragments too weakly, to the slab and to each other. A star marks what is adsorbed. Energies are electronic, with no zero-point energy unless they say so. PET-MAD ran with D3 dispersion. The slab is Ti32Si64, with its lowest 40 atoms held, in a cell of 1.82 nm² by 27.5 Å, with a dipole correction. Its k-mesh is 2×2 shifted for structures and 2×2 shifted for energies, which are extrapolated from a Gaussian smearing of 0.2 eV. Each energy had a search for lower electronic states. rev-vdW-DF2's also tested for a magnet, and the other methods have spin only where it found one. In a bond or a structure the slab's atoms are marked (s) and the layer's (l), and z is from the slab's highest atom under the layer alone. Atoms count as bonded within 1.22 times the sum of their covalent radii plus 0.1 Å, and hollows of different stacking aren't told apart. Wavenumbers are with the slab held still, so by the reduced mass the stretch of a bond to one of its atoms is too low, by up to about half where that atom is much the lighter. The layer is held still too, so the stretch of a heavy atom's bond to one of its light atoms can be several times too low. The layer serves as the surface. Its atoms stay near their places in the lowest arrangement found in which all touch the slab, and none of the slab's moves by over about 1.8 Å. Each energy is taken against that layer alone. Whatever the equation names is added to the whole layer. Whether such a layer would form, or last at a process's temperature, isn't tested here. Each reactant and product is at its lowest found, in a cell of its own with the whole layer.", "the_layer_alone_in_rev-vdW-DF2": {"copies_by_their_bonds": {"Si to 2 Si and 1 Ti": 12, "Si to 1 Si": 6, "Si to 4 Si and 2 Ti": 6, "Si to 3 Si and 1 Ti": 2, "Si to 1 Si and 1 Ti": 1, "Si to 3 Si and 2 Ti": 1}, "contacts_of_bonding_length_between_copies": {"Si–Si": 46}, "it_rebuilds_the_face": "It moves atoms of the slab by up to about 1.2 Å."}, "search": "The learned potential PET-MAD began 18 scans and 40 guesses with the bonds half made, and refined the lowest. DFT tried 3 of its lowest paths, and a lower one may exist. Moves between sites are taken to be faster than the step.", "known_errors": ["Against 15 barriers of small molecules on Ru, Rh, Ir and NiAl, derived from measurements (three are those of functionals that match molecular beams, one of them RPBE), the mean absolute error was 0.41 eV (46% of the mean size) in rev-vdW-DF2, 0.50 (55%) in r²SCAN+rVV10, 0.35 (39%) in optB88-vdW and 0.16 (18%) in RPBE. On average rev-vdW-DF2 put the 7 from the gas 0.56 eV (77%) too low, the 5 splittings on the surface 0.29 eV (31%) too low and the 3 recombinations 0.28 eV (22%) too high. In rev-vdW-DF2, 29 differences between them of over 0.2 eV (0.87 on average) were 58% off, and 86% had the right sign. So rev-vdW-DF2 missed our pass mark (0.2 eV and 25%, with differences under 50% off and 85% right in sign). RPBE met it. Trends between faces are barely tested. No measured case had a halogen, a precursor or a large ligand, or was on Mo or a silicide.", "In all 26 whole reactions that were checked against tabulated enthalpies (of metal halides, carbonyls and RuO₄), all four methods put the way from the gaseous precursor to the film too far uphill, by a mean 1.6 to 1.9 eV a molecule (47% to 57% of the mean size). Their spread doesn't show this error, and how it's shared among the steps is unknown.", "That check is of clean faces. Among spectators only two values were checked, water's binding among O on Ru and CO's barrier to burning among O on Rh (with 0.44 of a layer, against the measured 0.5), and the mean absolute error was 0.18 eV (20% of the mean size) in rev-vdW-DF2, 0.33 (37%) in r²SCAN+rVV10, 0.18 (21%) in optB88-vdW and 0.27 (30%) in RPBE. These are too few for a pass.", "A lower arrangement may exist. A fragment that is no step's reactant has seldom had such a start.", "Of 161 random states and tops on covered faces, a search twice as long from another seed found one lower by over 0.1 eV for 29 (18%), by 1.12 eV at most, and only a higher one for 25. It found one for 1 of the 2 that had none.", "In 14 random cases with no spin in the narrower cells, VASP's r²SCAN+rVV10 gave the saddles' heights over their two ends within 0.008 eV of this program's on average (1.0% of their mean size), and 0.04 eV at worst."], "outcome": "The top is a saddle that was converged on DFT's forces, with a negative curvature along its mode. DFT relaxations from its two sides gave the structures before and after it. Those could stop at 0.05 eV/Å, so either may be a shelf and no true minimum.", "top_above_the_reactants_eV": {"covered": {"rev-vdW-DF2": 0.86, "r²SCAN+rVV10": 0.77, "optB88-vdW": 0.98, "RPBE": 1.23, "range": "0.46 eV, 48% of their mean size (0.21 eV without RPBE)"}, "clean": {"rev-vdW-DF2": 0.58, "r²SCAN+rVV10": 0.61, "optB88-vdW": 0.7, "RPBE": 0.75}}, "top_above_the_free_molecule_eV": {"covered": {"rev-vdW-DF2": -0.69, "r²SCAN+rVV10": -0.9, "optB88-vdW": -0.72, "RPBE": 1.18, "range": "2.08 eV, 238% of their mean size (0.21 eV without RPBE)", "signs": "differ, but only by RPBE's"}, "clean": {"rev-vdW-DF2": -0.48, "r²SCAN+rVV10": -0.55, "optB88-vdW": -0.46, "RPBE": 0.99}}, "top_above_the_products_eV": {"covered": {"optB88-vdW": 2.54, "RPBE": 2.0}, "clean": {"rev-vdW-DF2": 1.1, "r²SCAN+rVV10": 1.1, "optB88-vdW": 1.24, "RPBE": 0.94}}, "reaction_energy_eV": {"covered": {"r²SCAN+rVV10": -1.26, "optB88-vdW": -1.56, "RPBE": -0.77, "signs": "agree"}, "clean": {"rev-vdW-DF2": -0.52, "r²SCAN+rVV10": -0.49, "optB88-vdW": -0.54, "RPBE": -0.19}}, "rise_of_the_top_from_the_clean_face_eV": {"rev-vdW-DF2": -0.21, "r²SCAN+rVV10": -0.35, "optB88-vdW": -0.26, "RPBE": 0.19, "range": "0.54 eV, 214% of their mean size (0.14 eV without RPBE)", "signs": "differ, but only by RPBE's"}, "rates": {"about": "By transition-state theory, at kT/h over the highest in free energy of the top and the two sides, with no tunnelling, diffusion or count of equivalent paths. Where two fragments meet, a constant is per site, and is to be multiplied by both coverages. The adsorbate's atoms vibrate harmonically on a rigid slab, with imaginary modes and those under 50 cm⁻¹ raised to that, which understates the entropy of what is loosely bound. They leave out the layer's own vibrations and the entropy of its arrangements.", "°C": [200, 300, 400], "forward": {"rev-vdW-DF2_zero_point_change_to_the_top_eV": -0.15, "rev-vdW-DF2_prefactor_over_the_top_at_300_°C_per_s": "2.6e+12", "log10_rate_constant_per_s": {"rev-vdW-DF2": [4.9, 6.2, 7.2], "r²SCAN+rVV10": [5.8, 7.0, 7.8], "optB88-vdW": [3.6, 5.2, 6.3], "RPBE": [0.9, 2.9, 4.4], "range": [4.9, 4.1, 3.4], "range_without_RPBE": [2.2, 1.8, 1.5]}}, "backward": {"rev-vdW-DF2_zero_point_change_to_the_top_eV": -0.04, "rev-vdW-DF2_prefactor_over_the_top_at_300_°C_per_s": "5.3e+12", "log10_rate_constant_per_s": {"rev-vdW-DF2": [-8.4, -4.7, -2.1], "r²SCAN+rVV10": [-8.4, -4.7, -2.1], "optB88-vdW": [-13.9, -9.2, -5.9], "RPBE": [-8.2, -4.5, -1.9], "range": [5.7, 4.7, 4.0], "range_without_RPBE": [5.5, 4.5, 3.8]}}, "from_the_gas": {"about": "Of an ideal gas that is trapped at every collision, and then either leaves or takes this step, on 15 sites a nm².", "collisions_per_site_and_s_at_10_Pa": [5700.0, 5100.0, 4700.0], "log10_chance_per_collision": {"rev-vdW-DF2": [0.0, -0.1, -0.5], "r²SCAN+rVV10": [0.0, 0.0, 0.0], "optB88-vdW": [0.0, -0.1, -0.4], "RPBE": [-18.3, -16.0, -14.4], "range": [18.3, 16.0, 14.4], "range_without_RPBE": [0.0, 0.1, 0.5]}}}, "in_rev-vdW-DF2": {"apart": {"Ti(C6H6)2*": "Ti to 2 Si", "Ti(cyclo[CCHCHCHCHCH])(C6H6)*": "Ti to 2 Si; C to 1 Si", "H*": "H to 1 Si"}, "along_the_path": {"before": {"eV_against_the_top_on_the_structures_mesh": -0.06, "parting_C18–H19_Å": 1.23, "bonded": "Ti to 1 Si; C to 1 Si"}, "top": {"eV_against_the_top_on_the_structures_mesh": 0.0, "parting_C18–H19_Å": 1.5, "bonded": "Ti to 1 Si; C to 1 Si"}, "after": {"eV_against_the_top_on_the_structures_mesh": -0.35, "parting_C18–H19_Å": 2.49, "bonded": "Ti to 1 Si; C to 1 Si"}}, "at_the_top": {"bonds_to_the_slab_Å": {"Ti1–Si(l)": [2.71], "C18–Si(l)": [1.92]}, "own_bonds_Å": {"Ti1–C2": 2.38, "Ti1–C4": 2.41, "C2–C4": 1.44, "Ti1–C6": 2.4, "C4–C6": 1.4, "Ti1–C8": 2.3, "C6–C8": 1.41, "Ti1–C10": 2.34, "C8–C10": 1.43, "Ti1–C12": 2.4, "C2–C12": 1.4, "C10–C12": 1.41, "Ti1–C14": 2.38, "Ti1–C16": 2.29, "C14–C16": 1.4, "Ti1–C18": 2.25, "C16–C18": 1.46, "Ti1–H19": 1.81, "Ti1–C20": 2.31, "C18–C20": 1.44, "Ti1–C22": 2.34, "C20–C22": 1.42, "Ti1–C24": 2.36, "C14–C24": 1.42, "C22–C24": 1.4}, "bader_charge_e": -0.15, "bader_charges_e": {"Ti1": 1.38, "C2": -0.13, "C4": -0.13, "C6": -0.08, "C8": -0.13, "C10": -0.12, "C12": -0.08, "C14": -0.09, "C16": -0.12, "C18": -0.66, "C20": -0.16, "C22": -0.12, "C24": -0.12}, "work_function_eV": {"the_layer_alone": 4.82, "with_it": 3.63}, "wavenumbers_cm-1": "683i 52 59 70 81 107 145 164 203 221 247 268 291 340 363 389 410 422 434 545 584 594 602 606 630 695 739 754 766 804 835 845 857 864 883 928 934 946 959 961 974 997 1003 1013 1025 1026 1118 1124 1129 1139 1145 1237 1314 1329 1361 1395 1400 1430 1438 1456 1475 1487 1494 1506 3042 3071 3075 3086 3090 3093 3099 3110 3117 3123 3127", "structure_Å": "Ti1 0.00 0.00 4.22; C2 1.57 1.34 5.39; H3 1.74 2.41 5.30; C4 2.34 0.42 4.60; H5 3.09 0.80 3.91; C6 2.14 -0.96 4.71; H7 2.72 -1.64 4.07; C8 1.14 -1.49 5.55; H9 0.99 -2.56 5.62; C10 0.48 -0.58 6.43; H11 -0.23 -0.96 7.17; C12 0.71 0.81 6.36; H13 0.16 1.49 7.02; C14 -2.02 -0.92 5.08; H15 -2.18 -1.42 6.04; C16 -1.55 -1.68 4.00; H17 -1.38 -2.75 4.09; C18 -1.31 -1.03 2.71; H19 0.19 -1.08 2.78; C20 -1.66 0.36 2.64; H21 -1.61 0.86 1.67; C22 -2.00 1.13 3.78; H23 -2.18 2.20 3.66; C24 -2.16 0.49 5.01; H25 -2.45 1.05 5.90; Si(l) 1.03 1.21 2.02; Si(l) -1.47 -1.95 1.02"}}, "notes": ["Ti(cyclo[CCHCHCHCHCH])(C6H6)* is bound differently on the clean face (Ti to 3 Si and 1 Ti; C to 1 Si), so the two faces' values are of unlike states.", "Some of the clean face's values are from a cell of another width."], "doubts": ["Some of these results are doubtful; see the notes after them."], "notes_on_the_results": {"doubts": ["Ti(C6H6)2* moves an atom of the slab or the layer by 0.77 Å, so it doesn't simply lie on the face as that was cut.", "Ti(cyclo[CCHCHCHCHCH])(C6H6)* moves an atom of the slab or the layer by 1.25 Å, so it doesn't simply lie on the face as that was cut.", "H* moves distant atoms of the slab or the layer by up to 0.49 Å, so its energy may include a change of the face itself.", "The layer itself may not last. In rev-vdW-DF2 a structure of it in which a copy rose out of contact with the slab lay 0.18 eV lower, and was set aside."]}, "run_times": ["a search for a fragment's layers with the learned potential PET-MAD (136 atoms): 6,369 s on 16 vCPUs (AMD EPYC).", "anneals by molecular dynamics, and relaxations with a learned potential, and not DFT (124 atoms): 73 s on one shared H100.", "relaxations with a learned potential, and not DFT (124 atoms): 2 s on one shared H100.", "rev-vdW-DF2 relaxation of a slab in our DFT code, 4 runs (124 atoms): 101 to 444 s each on 16 vCPUs (AMD EPYC, Intel Xeon).", "rev-vdW-DF2 single point on a slab in our DFT code, with a search for lower electronic states, 4 runs (124 to 149 atoms): 163 to 824 s each on 16 vCPUs (AMD EPYC, Intel Xeon).", "a search for a fragment's poses with the learned potential PET-MAD (149 atoms): 2,383 s on 16 vCPUs (AMD EPYC).", "a search for a step's saddles with the learned potential PET-MAD (149 atoms): 2,067 s on 16 vCPUs (AMD EPYC).", "rev-vdW-DF2 search for a saddle and its ends in our DFT code, with the learned potential PET-MAD choosing the steps (149 atoms): 2,587 s on 16 vCPUs (AMD EPYC).", "r²SCAN+rVV10 single point on a slab in our DFT code, with a search for lower electronic states, 2 runs (124 to 149 atoms): 114 to 158 s each on 16 vCPUs (AMD EPYC).", "optB88-vdW single point on a slab in our DFT code, with a search for lower electronic states, 2 runs (124 to 149 atoms): 48 to 81 s each on 16 vCPUs (AMD EPYC, Intel Xeon).", "RPBE single point on a slab in our DFT code, with a search for lower electronic states, 2 runs (124 to 149 atoms): 46 to 47 s each on 16 vCPUs (AMD EPYC).", "rev-vdW-DF2 force constants of an adsorbate by finite differences in our DFT code, 5 runs (149 atoms): 714 to 2,378 s each on 16 vCPUs (AMD EPYC, Intel Xeon)."]}